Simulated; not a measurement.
{"material": "amorphous In₆₂Ge₁₈Sn₁₃Zn₇ oxide", "family": "amorphous oxide semiconductors", "design": {"base": "In", "second": "Sn", "second_percent": 13, "third": "Zn", "third_percent": 7, "fourth": "Ge", "fourth_percent": 18}, "nominal_atomic_percent": {"Ge": 6.87, "In": 23.66, "O": 61.83, "Sn": 4.96, "Zn": 2.67}, "method": "One cell of this glass, which learned potentials quenched from the melt and DFT then relaxed. One cell's values scatter about the glass's. Springs kept the hot anions from pairing. So fast a quench leaves more disorder than a real glass has, and the composition may really crystallise or unmix. VASP then calculated the cells in r²SCAN+rVV10 at one k-point, without spin. A learned potential proposes how the ions follow a strain or a field, and directions in which it slides are pinned. That can leave one cell's modulus a fifth too high. The moduli are Voigt's averages, an upper bound. Neighbours are counted within 1.32 times the cation's usual distance to its three nearest anions, and their means are over the cations. The mean bond length averages each kind of bond's median. The formation energy is from the elements' crystals and molecules, with no correction. The electrons' responses are plain r²SCAN's. The spectrum is of independent electrons on a finer mesh, with the empty bands raised by HSE06's shift. Tauc's line is fitted where α is 30,000 to 200,000 per cm, and no gap is given where it ends well below the cells' lowest transitions. The index is at 633 nm, from ε∞ in a finite field, with that spectrum's dispersion.", "check_against_measurements": {"summary": "Against measurements on dense films and bulk glasses of oxides and oxynitrides, this method's mean error, and its root-mean-square error in a change, were: density 1% low and 5% (45 cases); Young's modulus 18% low and 21% (29 cases); index 1% high and 3% (34 cases); dielectric constant κ 3% low and 37% (76 cases); Tauc gap 13% low and 23% (31 cases, and 1 with no value). Over amorphous materials of all sorts, they were 1% high and 2% for 50 bond lengths, and 1% high and 13% for 53 coordination numbers. No formation energy or thermal conductivity was compared.", "properties": {"density": {"bar": "met", "least_change_taken_as_resolved": "12%"}, "Young's modulus": {"bar": "missed, with an error in a change of 21% (23% among films), against a bar of 11% and 64% for predicting no change", "least_change_taken_as_resolved": "26%"}, "refractive index": {"bar": "missed, with an error in a change of 4.1% among films, against a bar of 3.5% and 19% for predicting no change", "least_change_taken_as_resolved": "7%"}, "dielectric constant κ": {"bar": "missed, with an error in a change of 37% (45% among films), against a bar of 15% and 90% for predicting no change", "least_change_taken_as_resolved": "57%"}, "mean bond length": {"bar": "missed, with an error in a change of 2.7% among films, against a bar of 2% and 22% for predicting no change", "least_change_taken_as_resolved": "4%"}, "mean coordination number": {"bar": "missed, with an error in a change of 13% (15% among films), against a bar of 10% and 69% for predicting no change", "least_change_taken_as_resolved": "17%"}}}, "atoms_in_the_cell": {"Ge": 7, "In": 24, "O": 62, "Sn": 5, "Zn": 2}, "density_g_per_cm3": 6.409, "youngs_modulus_gpa": 106.362, "mean_coordination": 5.421, "mean_bond_length_angstrom": 2.093, "formation_energy_ev_per_atom": -1.768, "bulk_modulus_gpa": 107.771, "shear_modulus_gpa": 39.821, "failures": [], "structure_from_the_learned_potential": {"cubic_cell_side_angstrom": 10.926, "positions_angstrom": {"Ge": [[2.721, 10.043, 9.817], [5.48, 6.776, 2.763], [10.886, 1.031, 10.269], [1.855, 8.366, 2.488], [4.923, 5.049, 6.674], [3.742, 4.29, 2.432], [4.0, 10.371, 1.864]], "In": [[4.0, 2.009, 8.201], [5.742, 9.714, 4.536], [10.099, 3.53, 1.679], [9.763, 3.791, 4.95], [8.657, 6.663, 3.229], [6.755, 3.968, 3.87], [5.231, 9.856, 7.632], [2.682, 2.161, 0.337], [7.675, 1.122, 2.82], [7.96, 8.753, 9.24], [1.041, 6.68, 10.633], [3.497, 4.641, 9.74], [0.797, 0.893, 2.769], [0.562, 1.343, 6.694], [7.791, 7.293, 6.2], [1.974, 4.131, 5.374], [10.777, 9.385, 7.941], [4.371, 1.875, 4.988], [2.591, 7.234, 7.761], [9.853, 9.347, 0.954], [7.659, 0.821, 6.51], [9.663, 10.014, 4.517], [0.241, 3.978, 8.732], [7.57, 4.035, 7.903]], "O": [[3.698, 8.663, 6.678], [6.444, 5.867, 7.204], [9.732, 10.924, 6.504], [4.534, 2.438, 10.354], [0.271, 3.384, 6.557], [8.238, 2.849, 6.328], [0.868, 9.667, 1.784], [9.758, 5.664, 1.858], [7.881, 9.915, 0.078], [3.885, 10.69, 4.863], [2.268, 3.062, 9.208], [9.635, 0.112, 2.634], [0.984, 8.104, 6.675], [1.494, 5.739, 8.827], [10.075, 7.54, 10.635], [6.771, 1.458, 0.918], [5.477, 7.728, 1.259], [10.886, 4.656, 10.774], [2.81, 2.314, 6.342], [1.866, 6.967, 1.512], [9.354, 1.515, 0.126], [3.829, 9.745, 0.23], [1.789, 8.628, 9.38], [1.535, 10.587, 7.314], [9.193, 4.978, 8.739], [3.017, 0.888, 2.08], [3.277, 5.639, 6.427], [6.835, 5.685, 2.596], [5.369, 5.072, 10.695], [10.305, 10.263, 9.869], [6.178, 1.921, 4.068], [4.861, 3.978, 8.071], [7.661, 10.763, 4.559], [3.809, 6.69, 9.417], [0.382, 5.301, 4.744], [3.835, 10.88, 8.751], [6.658, 9.086, 6.353], [3.47, 8.992, 2.807], [5.309, 3.558, 2.117], [3.984, 5.93, 3.048], [8.489, 8.502, 2.301], [7.536, 6.914, 10.287], [1.729, 0.47, 10.283], [8.54, 3.071, 3.222], [7.5, 10.809, 8.464], [3.077, 3.342, 3.755], [1.456, 8.246, 4.196], [5.682, 10.39, 2.444], [9.108, 8.088, 7.724], [5.862, 8.631, 9.202], [0.197, 2.791, 3.505], [8.263, 5.444, 4.976], [8.1, 4.056, 0.527], [5.489, 1.012, 6.84], [2.788, 4.208, 0.964], [5.261, 4.065, 5.304], [10.727, 1.879, 8.734], [6.074, 7.724, 4.092], [9.402, 7.956, 4.862], [0.862, 10.926, 4.698], [0.631, 1.993, 0.881], [7.012, 2.618, 9.339]], "Sn": [[2.253, 9.632, 5.608], [9.06, 5.685, 10.754], [7.727, 0.889, 10.159], [5.547, 7.011, 10.293], [6.224, 3.331, 0.279]], "Zn": [[6.857, 9.115, 1.513], [0.222, 7.073, 5.238]]}}, "structure_relaxed_by_dft": {"cubic_cell_side_angstrom": 10.887, "positions_angstrom": {"Ge": [[2.705, 9.999, 9.779], [5.452, 6.762, 2.793], [10.844, 1.039, 10.237], [1.864, 8.32, 2.487], [4.883, 5.048, 6.611], [3.711, 4.29, 2.402], [4.003, 10.32, 1.863]], "In": [[3.966, 1.995, 8.141], [5.726, 9.7, 4.541], [10.074, 3.509, 1.681], [9.706, 3.767, 4.944], [8.664, 6.621, 3.233], [6.739, 3.95, 3.832], [5.238, 9.834, 7.628], [2.68, 2.154, 0.327], [7.658, 1.097, 2.792], [7.952, 8.702, 9.234], [1.048, 6.647, 10.586], [3.473, 4.626, 9.669], [0.826, 0.893, 2.773], [0.576, 1.343, 6.656], [7.753, 7.279, 6.177], [1.929, 4.098, 5.299], [10.738, 9.358, 7.923], [4.352, 1.875, 4.937], [2.58, 7.209, 7.727], [9.842, 9.315, 0.964], [7.644, 0.805, 6.492], [9.643, 9.964, 4.502], [0.217, 3.969, 8.681], [7.502, 4.032, 7.856]], "O": [[3.71, 8.634, 6.66], [6.387, 5.883, 7.163], [9.709, 10.883, 6.491], [4.522, 2.415, 10.298], [0.252, 3.389, 6.54], [8.195, 2.835, 6.3], [0.908, 9.638, 1.763], [9.747, 5.628, 1.852], [7.863, 9.878, 0.099], [3.858, 10.662, 4.823], [2.249, 3.038, 9.153], [9.634, 0.103, 2.615], [0.981, 8.09, 6.657], [1.473, 5.714, 8.764], [10.04, 7.517, 10.594], [6.727, 1.444, 0.913], [5.442, 7.702, 1.28], [10.851, 4.632, 10.721], [2.781, 2.309, 6.293], [1.852, 6.912, 1.518], [9.314, 1.52, 0.143], [3.81, 9.676, 0.236], [1.754, 8.59, 9.35], [1.556, 10.559, 7.312], [9.127, 4.964, 8.701], [3.024, 0.885, 2.075], [3.23, 5.627, 6.372], [6.819, 5.685, 2.595], [5.351, 5.046, 10.606], [10.26, 10.23, 9.841], [6.16, 1.911, 4.022], [4.841, 3.963, 8.008], [7.656, 10.725, 4.538], [3.756, 6.694, 9.421], [0.349, 5.289, 4.686], [3.841, 10.847, 8.742], [6.667, 9.088, 6.344], [3.486, 8.934, 2.816], [5.288, 3.574, 2.09], [3.947, 5.918, 3.062], [8.49, 8.463, 2.319], [7.497, 6.891, 10.299], [1.721, 0.471, 10.249], [8.531, 3.039, 3.2], [7.458, 10.759, 8.438], [3.049, 3.309, 3.702], [1.433, 8.226, 4.189], [5.685, 10.348, 2.445], [9.081, 8.043, 7.702], [5.848, 8.59, 9.178], [0.232, 2.775, 3.551], [8.216, 5.407, 4.976], [8.062, 4.038, 0.539], [5.467, 1.019, 6.794], [2.764, 4.219, 0.925], [5.219, 4.061, 5.242], [10.672, 1.873, 8.693], [6.031, 7.696, 4.139], [9.369, 7.921, 4.865], [0.871, 0.007, 4.698], [0.634, 2.001, 0.893], [6.997, 2.605, 9.293]], "Sn": [[2.257, 9.599, 5.597], [9.024, 5.657, 10.716], [7.697, 0.88, 10.126], [5.507, 6.994, 10.28], [6.197, 3.315, 0.259]], "Zn": [[6.853, 9.059, 1.524], [0.224, 7.034, 5.253]]}}, "run_times": ["melt and quench on the learned potential PET-MAD-S 1.6 (with VASP's single points, to correct its pressure), 6 runs (100 to 102 atoms): 2,660 to 6,067 s each on 16 vCPUs (AMD EPYC).", "r²SCAN+rVV10 relaxation in VASP, 6 runs (100 to 102 atoms): 1,169 to 5,498 s each on 16 vCPUs (AMD EPYC, Intel Xeon).", "r²SCAN response to a field in VASP, 4 runs (100 to 102 atoms): 1,437 to 4,964 s each on 16 vCPUs (AMD EPYC, Intel Xeon).", "r²SCAN+rVV10 force constants in VASP, 4 runs (100 to 102 atoms): 1,466 to 2,096 s each on 16 vCPUs (AMD EPYC).", "r²SCAN+rVV10 elastic constants in VASP, 6 runs (100 to 102 atoms): 3,298 to 4,229 s each on 16 vCPUs (AMD EPYC).", "HSE06 levels in VASP, 4 runs (100 to 102 atoms): 208 to 499 s each on 16 vCPUs (AMD EPYC, Intel Xeon).", "r²SCAN optical spectrum in VASP, 4 runs (100 to 102 atoms): 1,976 to 3,429 s each on 16 vCPUs (AMD EPYC)."]}